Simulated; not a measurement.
{"formula": "ZrTi2Al3", "space_group": "Cmmm", "property": "Bader charges", "method": {"name": "r²SCAN, with Bader's analysis of the density", "program": "our DFT code", "known_error": "In our tests on over 100 crystals, our DFT code's and VASP's mean charges of an element differed by 0.01 e in the median, and by about 0.3 e at most, in perchlorates, where our DFT code's match a calculation with all the electrons."}, "notes": ["Sites are numbered by element in the order of the structure's list, and are given only where an element's atoms differ by 0.05 e or more.", "A Bader charge is not an oxidation state: in a salt it's usually smaller, and in an alloy it also counts how the atoms share the space.", "Our own script averages the atoms' charges, and gives any maximum of the density on a bond between two like atoms of a non-metal or metalloid to those atoms.", "Electrons between the atoms, as in an electride, count as an atom's unless the density has a maximum there.", "The remaining notes are on the crystal's structure and ground state.", "r²SCAN can give a metal moments that are too large, or that the real one lacks, and can choose the wrong order."], "values": {"mean_charges_e": {"Zr": 0.69, "Ti": 0.8, "Al": -0.77}, "charges_of_unlike_sites_e": {"Al1": -0.71, "Al2": -0.79}, "mean_basin_volumes_Å3": {"Zr": 17.4, "Ti": 13.2, "Al": 19.9}}, "structure": {"cell": {"a": 4.066, "b": 12.191, "c": 4.17}, "sites": [["Zr", "2a", 0, 0, 0], ["Ti", "4i", 0, 0.3266, 0], ["Al", "2c", 0.5, 0, 0.5], ["Al", "4j", 0, 0.1692, 0.5]], "relaxed_in": "r²SCAN", "starting_structure": "a calculated one from the Alexandria database"}, "ground_state": {"method": "r²SCAN", "program": "our DFT code", "energy_above_hull_meV_per_atom": 21, "magnetic_order": "antiferromagnetic"}, "run_times": {"this_property": ["Our DFT code, r²SCAN single point with Bader charges (12 atoms, 480 k-points, spin-polarised): 23 s on 16 vCPUs (AMD EPYC)."]}}